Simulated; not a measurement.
{"series": "Al(CH3O)I2*, on the clean faces of conductors", "what_changes": "the face", "about": "These values are gathered from the members' own records, and the series may have further members that aren't given here. A pair of members is compared in the methods that have both. The methods disagree on it if two put it in opposite orders, each by more than any stated margin, and it's otherwise too close to tell if one is within that margin. Signs are counted likewise. A percentage is null where the mean size is within the margin. Agreement between methods doesn't show that they're right.", "quantities": [{"quantity": "the energy of Al(CH3O)I2(g) → Al(CH3O)I2*, in eV", "methods_and_checks": ["Plane-wave PAW DFT. rev-vdW-DF2 made the structures and vibrations, from starts that learned potentials proposed, and r²SCAN+rVV10, optB88-vdW and RPBE are single points on those structures. optB88-vdW is close kin to rev-vdW-DF2, so their agreement shows little, and RPBE has no dispersion, so it binds large fragments too weakly. A star marks what is adsorbed. Each fragment is alone in its cell on a clean face, where a film that grows is crowded and rough. Energies are electronic, with no zero-point energy unless they say so. Against 9 binding energies of H, O and small molecules on Ru, Rh and Ir, derived from measurements, the mean absolute error was 0.33 eV (29% of the mean size) in rev-vdW-DF2, 0.49 (43%) in r²SCAN+rVV10, 0.33 (29%) in optB88-vdW and 0.29 (25%) in RPBE. In rev-vdW-DF2, all of them were too strong. RPBE's error is mostly that of NH₃ and two alkanes, which it binds too weakly or not at all. In rev-vdW-DF2, 7 differences between them of over 0.2 eV (0.61 on average) were 25% off, and 100% had the right sign. So rev-vdW-DF2 missed our pass mark (0.2 eV and 25%, with differences under 50% off and 85% right in sign). Trends between faces are barely tested. No measured case had a halogen, a precursor or a large ligand, or was on Mo or a compound. In all 26 whole reactions that were checked against tabulated enthalpies (of metal halides, carbonyls and RuO₄), all four methods put the way from the gaseous precursor to the film too far uphill, by a mean 1.6 to 1.9 eV a molecule (47% to 57% of the mean size). Their spread doesn't show this error, and how it's shared among the steps is unknown."], "members": [{"member": "Al₃Ta(110)", "rev-vdW-DF2": -3.08, "r²SCAN+rVV10": -3.26, "optB88-vdW": -3.08, "RPBE": -1.94}, {"member": "D0₂₃-ZrAl₃(110)", "rev-vdW-DF2": -3.06, "r²SCAN+rVV10": -3.2, "optB88-vdW": -3.05, "RPBE": -1.94}], "agreement": {"margin": 0.05, "all methods but RPBE": {"on_each_member's_sign": {"agree": 2, "disagree": 0}, "on_each_pair's_order": {"agree": 0, "disagree": 0, "too_close_to_tell": 1}}, "all methods": {"on_each_member's_sign": {"agree": 2, "disagree": 0}, "on_each_pair's_order": {"agree": 0, "disagree": 0, "too_close_to_tell": 1}}, "r²SCAN+rVV10 against rev-vdW-DF2": {"on_each_member's_sign": {"agree": 2, "disagree": 0}, "on_each_pair's_order": {"agree": 0, "disagree": 0, "too_close_to_tell": 1}, "mean_difference": -0.16, "mean_absolute_difference_as_percent_of_the_mean_size": 5.2, "mean_absolute_difference_in_changes_between_members_as_percent_of_their_mean_size": null}, "optB88-vdW against rev-vdW-DF2": {"on_each_member's_sign": {"agree": 2, "disagree": 0}, "on_each_pair's_order": {"agree": 0, "disagree": 0, "too_close_to_tell": 1}, "mean_difference": 0.005, "mean_absolute_difference_as_percent_of_the_mean_size": 0.2, "mean_absolute_difference_in_changes_between_members_as_percent_of_their_mean_size": null}, "RPBE against rev-vdW-DF2": {"on_each_member's_sign": {"agree": 2, "disagree": 0}, "on_each_pair's_order": {"agree": 0, "disagree": 0, "too_close_to_tell": 1}, "mean_difference": 1.13, "mean_absolute_difference_as_percent_of_the_mean_size": 36.8, "mean_absolute_difference_in_changes_between_members_as_percent_of_their_mean_size": null}}}]}